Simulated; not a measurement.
{"formula": "MgAl10O16", "space_group": "R3m", "property": "quasiparticle band gap", "method": {"name": "G₀W₀ from r²SCAN, without phonons or spin–orbit coupling", "program": "dft", "known_error": "In our tests on 11 crystals to which it gave over 7 eV, G₀W₀ from r²SCAN missed the measured band gap by 0.45 eV on average and by up to 0.9, and was too wide in all five oxides and too narrow in three of four fluorides."}, "notes": ["Whether the gap is direct is left open, since the calculated cell is nearly 2 copies of a smaller one, whose bands it folds together.", "Excitons absorb light below this gap: by some tens of meV in a covalent semiconductor, by up to several tenths of an eV in an oxide, and by 1 to 4 eV where molecular ions or separate groups, such as NO₂⁻ or VO₄³⁻, hold them.", "The DFT code gives the quasiparticle levels, and our own scripts extrapolate them in plane waves and k-points and interpolate them onto a denser mesh of k-points."], "values": {"band_gap_eV": 8.17, "gap_type": null, "least_direct_gap_eV": null, "numerical_error_eV": 0.09, "quasiparticle_weight_at_valence_top": 0.81, "quasiparticle_weight_at_conduction_bottom": 0.86, "gap_between_the_same_states_in_r²SCAN_eV": 5.54, "gap_between_the_same_states_with_bare_exchange_eV": 15.6}, "structure": {"cell": {"a": 5.659, "c": 27.115}, "sites": [["Mg", "3a", 0, 0, 0.0002], ["Al", "3a", 0, 0, 0.1186], ["Al", "3a", 0, 0, 0.3121], ["Al", "3a", 0, 0, 0.5], ["Al", "3a", 0, 0, 0.6207], ["Al", "9b", 0.1613, 0.8387, 0.8894], ["Al", "9b", 0.168, 0.832, 0.3964], ["O", "3a", 0, 0, 0.1873], ["O", "3a", 0, 0, 0.4343], ["O", "3a", 0, 0, 0.6873], ["O", "3a", 0, 0, 0.9275], ["O", "9b", 0.1542, 0.8458, 0.2675], ["O", "9b", 0.1654, 0.8346, 0.7625], ["O", "9b", 0.1659, 0.8341, 0.5236], ["O", "9b", 0.1871, 0.8129, 0.0214]], "relaxed_in": "r²SCAN", "starting_structure": "a calculated one from the Materials Project"}, "ground_state": {"method": "r²SCAN", "program": "dft", "energy_above_hull_meV_per_atom": 30, "band_gap_eV": 5.54, "magnetic_order": "none"}, "notes_on_the_results": {"notes": ["On 32 k-points, with the screening and the empty bands cut off at 100 eV, G₀W₀'s gap is an unconverged 7.65 eV. Extrapolating the mesh, from 16 and 32 points, changes that by 0.00 eV. Extrapolating the basis, by runs with harder PAW files and cutoffs of up to 260 eV on a coarser mesh, and by a remainder that is fitted to higher cutoffs in small cells, changes it by +0.52 eV. The numerical error is about ±0.09 eV, mostly from the basis.", "Leaving out phonons usually makes so wide a gap wider than the real one, but G₀W₀ itself can fall short here, and the two errors then partly cancel: against measured gaps with the phonons' narrowing removed, G₀W₀ from r²SCAN was 0.3 eV too narrow in MgO and 0.9 in LiF."]}, "run_times": {"this_property": ["G₀W₀@r²SCAN quasiparticle energies with their ground state, 4 runs (27 atoms): from 6 s (4 k-points, 637 bands, 100 eV screening cutoff) to 30 s (16 k-points, 637 bands, 100 eV screening cutoff) on 4 vCPUs (AMD EPYC), summing to 82 s.", "G₀W₀@r²SCAN quasiparticle energies with their ground state, 2 runs (27 atoms): 36 s (4 k-points, 2,495 bands, 260 eV screening cutoff) and 47 s (32 k-points, 637 bands, 100 eV screening cutoff) on 16 vCPUs.", "r²SCAN single point with band energies (27 atoms, 32 k-points, bands at 4 k-points): 9 s on 4 vCPUs (AMD EPYC 9R45).", "Together these used 28 vCPU-minutes."]}}